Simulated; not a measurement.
{"formula": "SrCaHfTiO6", "space_group": "F-43m", "property": "Bader charges", "method": {"name": "r²SCAN, with Bader's analysis of the density", "program": "our DFT code", "known_error": "In our tests on over 100 crystals, our DFT code's and VASP's mean charges of an element differed by 0.01 e in the median, and by about 0.3 e at most, in perchlorates, where our DFT code's match a calculation with all the electrons."}, "notes": ["A Bader charge is not an oxidation state: in a salt it's usually smaller, and in an alloy it also counts how the atoms share the space.", "Our own script averages the atoms' charges, and gives any maximum of the density on a bond between two like atoms of a non-metal or metalloid to those atoms.", "The values leave out spin–orbit coupling.", "The remaining notes are on the crystal's structure and ground state.", "In a wide-gap oxide of Ti, V, Nb, Ta, Mo or W, the gap in r²SCAN is typically 0 to 15% below the measured edge of absorption, by our tests."], "values": {"mean_charges_e": {"Sr": 1.64, "Ca": 1.66, "Hf": 2.66, "Ti": 2.38, "O": -1.39}, "mean_basin_volumes_Å3": {"Sr": 16.2, "Ca": 13.1, "Hf": 9.4, "Ti": 6.5, "O": 13.6}}, "structure": {"cell": {"a": 7.976}, "sites": [["Sr", "4a", 0, 0, 0], ["Ca", "4b", 0.5, 0.5, 0.5], ["Hf", "4c", 0.25, 0.25, 0.25], ["Ti", "4d", 0.75, 0.75, 0.75], ["O", "24g", 0.5066, 0.25, 0.25]], "relaxed_in": "r²SCAN", "starting_structure": "a calculated one from the Alexandria database"}, "ground_state": {"method": "r²SCAN", "program": "our DFT code", "energy_above_hull_meV_per_atom": 79, "magnetic_order": "none"}, "run_times": {"this_property": ["Our DFT code, r²SCAN single point with Bader charges (10 atoms, 7×7×7 k-mesh): 11 s on 4 vCPUs (AMD EPYC)."]}}